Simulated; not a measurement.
{"formula": "CaGaF5", "space_group": "C2/c", "property": "band gap", "method": {"name": "HSE06, without phonons or spin–orbit coupling, but for the values that name the coupling", "program": "dft"}, "caution": "The crystal's structure or ground state is in some doubt; see the notes after the results.", "values": {"band_gap_eV": 8.46, "gap_type": "direct", "valence_top_at": "Γ", "conduction_bottom_at": "Γ", "least_direct_gap_eV": 8.46, "band_gap_with_spin_orbit_eV": 8.46}, "structure": {"cell": {"a": 8.915, "b": 6.408, "c": 7.56, "beta": 115.21}, "sites": [["Ca", "4e", 0, 0.4552, 0.25], ["Ga", "4a", 0, 0, 0], ["F", "4e", 0, 0.0739, 0.25], ["F", "8f", 0.0126, 0.2924, 0.9714], ["F", "8f", 0.2271, 0.0206, 0.6173]], "relaxed_in": "r²SCAN", "starting_structure": "a calculated one from the Open Quantum Materials Database"}, "ground_state": {"method": "r²SCAN", "program": "dft", "energy_above_hull_meV_per_atom": 0, "band_gap_eV": 6.97, "magnetic_order": "none"}, "notes_on_the_results": {"notes": ["Spin–orbit coupling doesn't change the gap in r²SCAN on this structure, and so is taken not to change HSE06's.", "The remaining notes are on the crystal's structure and ground state.", "The crystal's relaxation moved far from the starting structure."], "on_the_method": {"known_error": "In our tests on 19 halides to which it gave over 6 eV, HSE06 was 2 eV narrower than the measured gap on average."}}, "run_times": {"this_property": ["HSE06 single point with band energies (14 atoms, 32 k-points, bands at 2 k-points): 13 s on 16 vCPUs (AMD EPYC).", "r²SCAN+SOC single point with band energies (14 atoms, 60 k-points, with a search for the band edges over many further k-points): 14 s on 16 vCPUs (AMD EPYC).", "Together these used 7.2 vCPU-minutes.", "Of these, the runs added for a study of the band edges with spin–orbit coupling (methods run: r²SCAN+SOC) used 3.7 vCPU-minutes.", "A calculation may also rest on runs that weren't added for it."]}}